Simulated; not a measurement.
{"formula": "LiC2O2", "space_group": "C2/m", "property": "point defect", "of": {"defect": "Cl on O's site", "site": ["O", "4h", 0, 0.2597, 0.5]}, "method": {"name": "DD-RSH-CAM supercell at one k-point, with the atoms held where r²SCAN left them after a search in PBEsol, and corrected for its size", "program": "VASP 6.6.1, with our DFT code for the band gap and the permittivities, and pydefect 0.10.1 for the correction", "known_error": "Seventeen donors' levels were 0.19 eV from measured ones on average, but the six deeper than 0.1 eV were 0.4 off and the worst 1.7."}, "notes": ["Charges from +1 to −1 were calculated, in a supercell of 80 atoms whose images lie 9.5 Å apart. There, at one mean-value k-point, away from Γ, VASP relaxed nine defect structures with PBEsol, and then, with r²SCAN, the best at each charge that the defect held. A relaxation stops, often at its first step in the second functional, once it is predicted to gain under 4 meV more in the first or 8 meV in the second, and that gain is counted. One that runs out of steps may have up to 50 meV left. The size correction (after Kumagai and Oba) uses a static permittivity of 3.7 to 6.2 by axis. Of two sites it is on the one that is lowest at a charge of +1, by 0.22 eV in PBEsol. Its other charges were started only there, and on another site its levels may differ.", "VASP then ran DD-RSH-CAM on four of the defect's structures and on the perfect cell, with the atoms held. Those are the states that were stable in r²SCAN or might become so, and the hybrid hasn't tested any other charge. The valence-band top is the perfect cell's highest level, moved by r²SCAN's step from its k-point to the true top, and the gap of 5.6 eV is DD-RSH-CAM's by our DFT code. DD-RSH-CAM's share of exact exchange falls from 100% at short range to 36% at long range, which is the inverse of the crystal's electronic permittivity, and is half way between at 0.4 Å.", "Only the nearest neighbours are listed, so longer bonds may be left out.", "The remaining notes are on the crystal's structure and ground state.", "The gap in r²SCAN is typically 20 to 30% too narrow, by our tests."], "caution": "Some of these results are doubtful; see the notes after them.", "structure": {"cell": {"a": 7.126, "b": 9.53, "c": 3.294, "beta": 101.2}, "sites": [["Li", "4g", 0, 0.1459, 0], ["C", "4h", 0, 0.3914, 0.5], ["C", "4i", 0.3603, 0, 0.334], ["O", "4h", 0, 0.2597, 0.5], ["O", "4i", 0.1925, 0, 0.1342]], "relaxed_in": "r²SCAN", "starting_structure": "a calculated one from the Materials Project"}, "values": {"host_band_gap_eV": 5.56, "stable_charges": [1, 0, -1], "further_charges_may_be_stable": true, "transition_levels": [{"charges": "+1/0", "above_valence_band_eV": 2.88, "below_conduction_band_eV": 2.68}, {"charges": "0/-1", "above_valence_band_eV": 4.29, "below_conduction_band_eV": 1.26}]}, "ground_state": {"method": "r²SCAN", "program": "our DFT code", "energy_above_hull_meV_per_atom": 294, "magnetic_order": "none"}, "notes_on_the_results": {"notes": ["As the Fermi level rises through the gap, the defect's charge goes from +1 to 0, then −1. (+1/0) lies 2.88 eV above the valence-band top and 2.68 eV below the conduction-band bottom. (0/−1) lies 4.29 eV above the valence-band top and 1.26 eV below the conduction-band bottom.", "Counting from the valence-band top, the study from r²SCAN's energies, in HSE06's gap of 3.7 eV, has (+1/0) at 1.06 eV. That puts (+1/0) 2.64 eV below HSE06's conduction-band bottom. That study's energy at a charge of 0 isn't plain r²SCAN's, whose self-interaction tends to spread a carrier. The trapped electron's energy is taken from its orbital, as calculated in the same structure without that carrier.", "At a charge of +1, it has 1 C at 1.66 Å, where O had 1 C at 1.25 Å, and lies 0.3 Å off the site, and 2 Li atoms have moved 0.8 Å away from the defect's site. At a charge of 0, with one unpaired electron and 81% of the atoms' spin on two C and one O, it has 1 C at 1.69 Å, where O had 1 C at 1.25 Å, and lies 0.3 Å off the site. At a charge of −1, it has 1 C at 2.19 Å and 2 Li at 2.24 to 2.33 Å, where O had 1 C at 1.25 Å and 2 Li at 1.97 Å, and lies 0.7 Å off the site, and one Li atom has moved 0.8 Å away from the defect's site.", "At a charge of +1, DD-RSH-CAM leaves a force of 1.1 eV/Å, net of any in the perfect cell, on an atom, so that state might gain up to some tenths of an eV by relaxing. With self-interaction taken out, the study in r²SCAN traps an electron 2.64 eV from the conduction-band bottom, at a charge of 0. Methods can differ by half an eV or more on such a carrier, even on one structure.", "No starting structure put a second electron into the first one's distortion, so a state with two may lie lower than any here, which would deepen its level or add one.", "In the study in r²SCAN, the last electron at a charge of −1 is bound hardly more deeply, if at all, than one that traps itself in the perfect crystal, which gains 0.49 eV with its self-interaction avoided. So it may belong or pass to the host, and that charge may not be stable. In our tests on nine oxides of Zn, Cd or main-group metals, DD-RSH-CAM's gap was always wider than the measured one, by 0.7 eV on average. So this gap may be too wide, and levels may lie nearer one edge or both than is given."]}, "run_times": {"this_property": ["Our DFT code, r²SCAN DFPT permittivity and Born charges with their ground state (10 atoms, 144 k-points, further k-points of its own for the field's response): 8 s on 16 vCPUs (Intel Xeon).", "Our DFT code, RPA@r²SCAN dielectric matrix at one q-point with its ground state (10 atoms, 5 k-points, 985 empty bands, 150 eV screening cutoff): 9 s on 16 vCPUs (Intel Xeon).", "Our DFT code, DD-RSH-CAM single point (10 atoms, 96 k-points): 28 s on 16 vCPUs (Intel Xeon).", "Our DFT code, DD-RSH-CAM's screened stand-in single point with band energies (10 atoms, 96 k-points, bands at 2 k-points): 61 s on 16 vCPUs (Intel Xeon).", "Our DFT code, r²SCAN single point (10 atoms, 96 k-points): 6 s on 4 vCPUs (Intel Xeon).", "Our DFT code, HSE06 single point with band energies (10 atoms, 96 k-points, bands at 2 k-points): 62 s on 16 vCPUs (Intel Xeon).", "Our DFT code, r²SCAN single point with band energies (10 atoms, 175 k-points, bands at 4 k-points): 7 s on 4 vCPUs (Intel Xeon).", "Our DFT code, r²SCAN DFPT Γ-point phonons, permittivity and Born charges with their ground state (10 atoms, 144 k-points, further k-points of its own for the field's response): 14 s on 16 vCPUs (Intel Xeon).", "pydefect, finite-size charge corrections, 17 runs: 2 to 3 s each on 4 vCPUs (AMD EPYC), summing to 43 s.", "Its runs, timed or not, include those on the perfect crystal, and the semilocal search for the defect's structures."]}}